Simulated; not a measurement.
{"formula": "Ti4C3N", "space_group": "Pm-3m", "property": "core-level binding energy in X-ray photoemission", "of": {"line": "N 1s"}, "method": {"name": "HSE06 without the valence electrons' spin–orbit coupling, with a core electron lifted to the Fermi level on one atom in a supercell of 64 atoms, and the valence electrons relaxed (ΔSCF)", "program": "dft", "known_error": "In our tests without moments, this calculation in HSE06 missed 25 measured lines of B to Ti by 0.45 eV on average, mostly on the low side."}, "notes": ["The energies are the calculation's own, with no measured line to set their scale. In the supercell, the DFT code's search for a lower state of the electrons was off. Satellites, vibrations and surfaces are left out."], "structure": {"cell": {"a": 4.301}, "sites": [["Ti", "1a", 0, 0, 0], ["Ti", "3c", 0, 0.5, 0.5], ["C", "3d", 0.5, 0, 0], ["N", "1b", 0.5, 0.5, 0.5]], "relaxed_in": "r²SCAN", "starting_structure": "an ordered model of a disordered alloy, made by putting other elements into a structure from the Materials Project or the Crystallography Open Database and relaxing it with the learned potential PET-OMat"}, "values": {"binding_energy_from_the_fermi_level_eV": 396.49, "counted_from": "the Fermi level"}, "ground_state": {"method": "r²SCAN", "program": "dft", "energy_above_hull_meV_per_atom": 0, "magnetic_order": "none"}, "notes_on_the_results": {"notes": ["The same calculation in plain r²SCAN gives 396.75 eV. Part of that difference is the core's own, and alike in all of the element's crystals.", "The energies include −0.05 eV, by which a finer search of the k-points moves their zero in the ground state's own functional."]}, "run_times": {"this_property": ["HSE06 single point (8 atoms, 432 k-points): 38 s on 16 vCPUs (AMD EPYC).", "HSE06 ΔSCF core-level binding energy from a ground state and a spin-polarised core-hole run (64 atoms, 54 k-points): 16 min on 32 vCPUs (AMD EPYC).", "r²SCAN single point (8 atoms, 432 k-points): 6 s on 4 vCPUs (AMD EPYC).", "r²SCAN ΔSCF core-level binding energy from a ground state and a spin-polarised core-hole run (64 atoms, 54 k-points): 51 s on 16 vCPUs (AMD EPYC).", "Together these used 8.9 vCPU-hours."]}}